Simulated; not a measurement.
{"formula": "Zr3PdAl3Ge2", "space_group": "P-62m", "property": "relaxed structure and formation energy", "method": {"name": "r²SCAN", "program": "dft", "known_error": "On alloys and other crystals with few anions or none in our tests, it missed measured formation enthalpies by 0.05 eV per atom and volumes by 1.5% on average. Its competing phases and elements may have used any of our builds. Put on one zero, their energies agreed within 0.13 meV per atom in nine of ten, but about one magnetic run in fifty ended in another state."}, "notes": ["A learned potential took the relaxation's first steps, and DFT finished it. No distortion of lower symmetry was looked for, except any that an order of spins or orbitals brings, so the crystal may be unstable against one.", "The hull is built from a list of measured and predicted phases of these elements, in the same method. Most of those were relaxed by a learned potential and then loosely by DFT, which in a few left the potential's cell as it was.", "In our tests the cohesive energies of 22 transition metals missed by 0.4 eV per atom on average, and a compound carries its elements' errors in proportion.", "The states at the Fermi level are averaged over about 0.1 eV.", "Our list of phases has no other structure of this formula, so none was compared."], "caution": "Some of these results are doubtful; see the notes after them.", "values": {"formation_energy_eV_per_atom": -0.731, "energy_above_hull_meV_per_atom": 70, "cohesive_energy_eV_per_atom": 5.14, "band_gap_eV": 0.0, "states_at_fermi_level_per_eV_per_atom": 0.56, "unenhanced_sommerfeld_coefficient_mJ_per_K2_per_mol_of_atoms": 1.32, "density_g_per_cm3": 6.4, "volume_Å3_per_atom": 17.47, "magnetic_order": "ferromagnetic", "kind_of_order_is_decided_in_this_method": true, "net_moment_μB_per_formula_unit": 0.67, "dimensions_of_bonding": 3, "is_polar": false, "nearest_neighbours_Å": {"Pd–Al": 2.56, "Al–Ge": 2.64, "Zr–Pd": 2.81}, "neighbours": {"Zr": "1 Pd at 2.81 Å, 4 Ge at 2.84 Å, 6 Al (2 at 3.06 and 4 at 3.13 Å) and 4 Zr at 3.56 Å", "Pd": "6 Al at 2.56 Å and 3 Zr at 2.81 Å", "Al": "2 Pd at 2.56 Å, 2 Ge at 2.64 Å, 2 Al at 2.85 Å and 6 Zr (2 at 3.06 and 4 at 3.13 Å)", "Ge": "3 Al at 2.64 Å and 6 Zr at 2.84 Å"}, "shortest_distances_of_other_pairs_Å": {"Pd–Pd": 3.91, "Ge–Ge": 3.91}, "lowest_mixture_of_other_formulas": [{"formula": "Zr5Ge4", "space_group": "P4_12_12", "share_of_atoms": 0.5, "formation_energy_eV_per_atom": -0.921, "structure_is_from": "the Materials Project"}, {"formula": "Pd2Al3", "space_group": "P-3m1", "share_of_atoms": 0.278, "formation_energy_eV_per_atom": -0.804, "structure_is_from": "the Materials Project"}, {"formula": "ZrAl3", "space_group": "I4/mmm", "share_of_atoms": 0.222, "formation_energy_eV_per_atom": -0.525, "structure_is_from": "the Materials Project"}], "energy_above_that_mixture_meV_per_atom": 70}, "structure": {"cell": {"a": 6.81, "c": 3.914}, "sites": [["Zr", "3f", 0.4129, 0, 0], ["Pd", "1a", 0, 0, 0], ["Al", "3g", 0.7581, 0, 0.5], ["Ge", "2d", "1/3", "2/3", 0.5]], "relaxed_in": "r²SCAN", "before_relaxation": {"source": "a calculated one from the Alexandria database", "space_group": "P-62m", "cell": {"a": 6.829, "c": 3.944}, "sites": [["Zr", "3f", 0.4186, 0, 0], ["Pd", "1a", 0, 0, 0], ["Al", "3g", 0.7582, 0, 0.5], ["Ge", "2d", "1/3", "2/3", 0.5]]}}, "notes_on_the_results": {"notes": ["The formation energy is relative to ω-Zr (lower in r²SCAN than its usual form), fcc Pd (ferromagnetic in r²SCAN, unlike the real metal; the moments lower that metal by about 10 meV per Pd atom), fcc Al and diamond Ge.", "DFT often gives a metal weak moments that the real one lacks, so this one's may not be real."]}, "run_times": {"relaxation_and_ground_state": ["The learned potential PET-MAD, first guess at the structure, which DFT may not use (9 atoms): 16 s on 4 vCPUs (AMD EPYC).", "r²SCAN single point, 11 runs: from 10 s (9 atoms, 225 k-points, light settings) to 59 s (18 atoms, 5×5×5 k-mesh, spin-polarised, light settings) on 4 vCPUs (AMD EPYC), summing to 4.4 min.", "r²SCAN single point, 3 runs (18 atoms, spin-polarised, light settings): from 36 s to 47 s (both of those: 180 k-points) on 16 vCPUs (AMD EPYC), summing to 2.1 min.", "r²SCAN relaxation (9 atoms, 360 k-points, spin-polarised, 5 steps): 20 s on 16 vCPUs (AMD EPYC).", "r²SCAN single point with band energies (9 atoms, 832 k-points, bands at 144 k-points, spin-polarised): 16 s on 16 vCPUs (AMD EPYC).", "Together these used 62 vCPU-minutes."]}}